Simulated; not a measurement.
{"property": "migration barrier, by several methods", "host": "La2O3", "host_structure": "hexagonal", "defect": "interstitial Cl", "charge": -1, "unpaired_electrons": 0, "definition": "The highest point of the lowest path that was found on which the guest can travel without end in at least one direction, counted from the defect's lowest form (a form is a relaxed local minimum), at a fixed charge and spin. As for diffusion in equilibrium, the path needn't pass through that form, though a guest that starts there has to get out of it first. The guest may take a host atom's site while that atom stays beside it (within 3.3 Å for the lowest form, unless the path has a lower one, and about 4.7 Å on the way, or 0.3 Å more in the larger cell). It leaves out the energy to form the defect, and any trapping at others. That path is r²SCAN's, for travel within the (0 0 1) plane. A rough first look in r²SCAN tried the charges +1 and −1. This one was taken as the lowest of those over part of the gap. It needn't be the stable one at a given Fermi level.", "in_every_method": "The structures are r²SCAN's, in fixed supercells on the host's r²SCAN lattice, and the other methods' values are at those. A method shares the doubts of those that it builds on. There is no zero-point, thermal or spin–orbit term, and the two functionals have no added dispersion term. The values are for supercells with no spin polarisation, and a state with opposite moments on two parts of the defect can be lower. A charged cell has a uniform background, and no correction, which would nearly cancel in a barrier.", "check_against_measurements": "The only measured barriers of interstitials in oxides were of H, Li and He in TiO₂, SnO₂ and In₂O₃. The methods agreed far better with each other than with those. The search can miss a lower form or path, which no later method would mend, and a measured barrier can include trapping or be along a harder direction.", "methods": [{"method": "r²SCAN", "program": "dft", "how": "Plane-wave PAW DFT, on the host's r²SCAN lattice, with the supercell fixed and all atoms free. Forms were relaxed from many starts and joined by climbing-image elastic bands, in r²SCAN at 420 eV, in 90 sites with one mean-value k-point. The search then went on from its low forms and hops in 240 sites with the Γ point. In all it took 116 relaxations and 98 bands in r²SCAN. r²SCAN's barrier is from single points on the deciding structures, at 520 eV with one mean-value k-point. Those runs were made earlier, and aren't among the times below.", "known_error": "It missed 5 measured barriers in oxides by 0.42 eV on average (at worst 1.16 too low).", "doubts": ["Some of these results are doubtful; see the notes after them."], "barrier_eV": 0.95, "notes_on_the_results": {"doubts": ["In r²SCAN a form with the displaced host atom further from the guest, or the host further rearranged, lies up to 0.4 eV below the lowest compact form. It isn't the zero here, so the barrier may be too low by that much, or the defect may break up before it travels."]}}, {"method": "HSE06", "program": "dft", "how": "r²SCAN's value, plus the change from r²SCAN to HSE06 in self-consistent single points, in 90 sites at 520 eV with one mean-value k-point.", "known_error": "It missed 5 measured barriers in oxides by 0.44 eV on average (at worst 1.17 too low).", "barrier_eV": 0.84}, {"method": "RPA+ on r²SCAN's orbitals", "program": "dft", "how": "r²SCAN's value, plus the change from r²SCAN to exact exchange with random-phase correlation and a local short-range correction, evaluated once on r²SCAN's orbitals. That is for the whole cell of 90 sites at 500 eV, without the cores' correlation, at the one k-point (½, ½, 0).", "known_error": "It missed 5 measured barriers in oxides by 0.47 eV on average (at worst 1.16 too low). Another k-point moved its change by up to 0.24 eV in a test with a small gap, and by 0.03 or less in four others.", "barrier_eV": 1.13, "each_run_with_its_scf": ["30.8 minutes on 32 vCPUs, with 27 GiB", "33.3 minutes on 32 vCPUs, with 27 GiB"]}, {"method": "RPA+ on HSE06's orbitals", "program": "dft", "how": "HSE06's value, plus the change from HSE06 to exact exchange with random-phase correlation and a local short-range correction, evaluated once on HSE06's orbitals. That is for the whole cell of 90 sites at 500 eV, without the cores' correlation, at the one k-point (½, ½, 0).", "known_error": "It missed 5 measured barriers in oxides by 0.47 eV on average (at worst 1.16 too low). Other k-points moved its change by up to 0.05 eV in five hops in Si and Ge.", "barrier_eV": 1.11, "each_run_with_its_scf": ["43.3 minutes on 32 vCPUs, with 43 GiB", "39.0 minutes on 32 vCPUs, with 42 GiB"]}, {"method": "CCSD(T) embedded in RPA+", "program": "dft", "how": "The value in RPA+ on HSE06's orbitals, plus the change when coupled cluster with singles, doubles and perturbative triples replaces it for a region around the defect, in the same cell and at the same k-point. It keeps about 8 to 11 virtual natural orbitals for each occupied one, with an MP2 correction for more. The rest of the crystal stays in RPA+.", "known_error": "It missed 5 measured barriers in oxides by 0.46 eV on average (at worst 1.13 too low). A larger region or more virtual orbitals moved it by up to 0.03 eV in five simple closed-shell hops.", "why_null": "It wasn't run, since a region of whole shells, with all the nearest neighbours of the atoms that change, would have over about 48 occupied orbitals, the limit that was set for these machines' memory.", "barrier_eV": null}], "structures": {"about": "r²SCAN's places in the smaller cell, in Å, of the atoms near the change, at the minimum and then at the saddle, where like atoms are paired by nearness. The saddle needn't lie beside the minimum, so the arrows needn't show a single hop, and an atom's periodic image may be nearer to the guest than the place that is shown.", "unit_cell_ang": [[3.936, 0.0, 0.0], [-1.968, 3.408, 0.0], [0.0, 0.0, 6.124]], "supercell_ang": [[-5.904, 10.225, 0.0], [-5.904, -10.225, 0.0], [0.0, 6.817, 12.248]], "atoms": ["Cl 0.00 0.00 0.00 → -0.98 -1.70 3.02", "O 0.01 0.00 -3.17 → -0.08 0.38 -0.17", "O 0.00 -2.24 2.10 → 0.11 -2.33 0.65", "O -2.00 -1.15 3.93 → -2.06 -1.08 5.38", "La -2.11 -1.22 1.55 → -2.12 -1.04 0.78", "La 0.00 -2.31 4.54 → 0.17 -2.37 5.25", "La 0.00 -2.25 -1.80 → 0.02 -2.28 -1.63", "La -1.88 -1.09 7.51 → -1.97 -1.13 7.66", "O -3.99 -2.31 2.22 → -3.87 -2.13 2.09", "O 0.00 -4.55 3.86 → 0.10 -4.42 3.94", "La 2.11 -1.21 1.55 → 1.96 -1.17 1.48", "La -2.00 1.16 4.54 → -1.98 1.11 4.55", "La -3.95 -2.28 4.65 → -3.91 -2.24 4.55", "La 0.00 -4.52 1.43 → 0.03 -4.52 1.48", "O 2.00 -1.15 3.92 → 1.92 -1.28 3.94", "O -3.99 -0.06 0.03 → -4.07 0.08 -0.06", "O 1.89 -3.40 6.02 → 2.12 -3.49 6.10", "O -1.94 1.12 2.10 → -2.05 1.02 2.09", "La 0.00 2.43 1.55 → -0.04 2.24 1.48", "La -1.95 1.13 -1.80 → -1.89 1.27 -1.64", "La 1.95 1.12 -1.81 → 1.94 1.15 -1.53", "La 1.89 -1.09 -4.61 → 2.01 -1.15 -4.68", "La 0.00 2.18 -4.61 → 0.04 2.32 -4.73", "La -1.89 -1.09 -4.61 → -1.98 -1.12 -4.65", "O 0.00 2.43 -2.16 → 0.05 2.33 -2.32", "O 2.10 -1.22 -2.17 → 1.96 -1.13 -2.19", "O -1.88 -3.41 6.01 → -1.88 -3.79 6.20", "O -2.10 -1.21 -2.17 → -2.01 -1.11 -2.07", "O 2.13 1.23 -4.18 → 1.99 1.13 -4.02", "O -2.13 1.23 -4.18 → -1.93 1.13 -4.02", "O 0.00 -2.46 -4.17 → -0.02 -2.26 -4.12", "O 0.00 0.00 6.07 → 0.38 0.12 6.20", "O -2.04 -3.42 0.03 → -2.34 -3.53 -0.17", "O 2.05 -3.43 0.03 → 2.35 -3.62 -0.09", "O -3.89 0.07 6.02 → -4.30 0.22 6.13", "O 0.00 -2.27 8.26 → 0.06 -2.30 8.11", "O 0.00 0.00 -6.23 → 0.07 0.05 -6.24", "O 1.94 1.12 2.10 → 1.95 1.08 2.11"]}, "run_times": ["r²SCAN single point, in the DFT code, 2 runs (91 atoms): 16 s each on 16 vCPUs (AMD EPYC).", "HSE06 single point, in the DFT code, 2 runs (91 atoms): 75 to 84 s each on 16 vCPUs (AMD EPYC).", "RPA+ single point on r²SCAN's orbitals, in the DFT code, 2 runs (91 atoms): 1,851 to 2,000 s each on 32 vCPUs (AMD EPYC).", "RPA+ single point on HSE06's orbitals, in the DFT code, 2 runs (91 atoms): 2,341 to 2,602 s each on 32 vCPUs (AMD EPYC)."]}